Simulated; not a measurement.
{"formula": "LuN", "space_group": "Fm-3m", "property": "relaxed structure and ground state", "method": {"name": "PBE0", "program": "dft", "in_general": "The crystal is relaxed with density functional theory in a plane-wave PAW code, using PBE0, a hybrid functional with a quarter of exact exchange, with spin. DFT starts from a learned potential's guess (PET-MAD or PET-OMat) where that lies near the starting structure, and from the starting structure too where the guess goes far. A few collinear magnetic orders are tried wherever a moment survives, and the relaxation keeps the starting symmetry unless such an order lowers it. All this is at 0 K, for perfectly ordered crystals, without zero-point energy, spin–orbit coupling, a Hubbard U or long-range dispersion forces. Here r²SCAN relaxes each crystal first and searches its magnetic orders. PBE0 then relaxes it again on a coarser k-mesh, and its energy is corrected to the usual mesh by the change that r²SCAN shows between the two. In HSE06, where we tested it, that leaves an error of about 2 meV per atom in an insulator, and up to 20 in a metal. Where both functionals give a crystal no moments and a gap of over 0.15 eV, and r²SCAN shows that the coarser mesh displaces its structure, that is corrected in the same way."}, "values": {"volume_Å3_per_atom": 13.47, "density_g_per_cm3": 11.65, "formation_energy_eV_per_atom": -1.879, "band_gap_eV": 1.53, "least_direct_gap_eV": 2.28, "magnetic_order": "none"}, "structure": {"cell": {"a": 4.758}, "sites": [["Lu", "4a", 0, 0, 0], ["N", "4b", 0.5, 0.5, 0.5]], "relaxed_in": "PBE0", "starting_structure": "a measured one from the Crystallography Open Database", "before_relaxation": {"space_group": "Fm-3m", "cell": {"a": 4.766}, "sites": [["Lu", "4a", 0, 0, 0], ["N", "4b", 0.5, 0.5, 0.5]]}}, "measured": ["Measured at an unlisted temperature: a = 4.766 Å (Wyckoff, Crystal Structures, volume 1, 1963; COD 9008670). The relaxed volume is 0.5% smaller."], "notes_on_the_results": {"notes": ["Relaxed LuN: space group Fm-3m, 2 atoms in the primitive cell, 13.47 Å³ per atom, 11.65 g/cm³", "Neighbours: Lu has 6 N at 2.38 Å and 12 Lu at 3.36 Å [LuN₆ octahedron]. N has 6 Lu at 2.38 Å.", "Formation energy: −1.879 eV per atom, from hcp Lu (space group P6_3/mmc, ferromagnetic in the lowest state that our search found in PBE0, unlike the real metal) and N₂ molecules.", "Magnetism: no moments.", "r²SCAN had relaxed the crystal to 13.29 Å³ per atom.", "Band gap (PBE0): 1.53 eV, indirect, from Γ to X. The least direct gap is 2.28 eV, at X. On this structure r²SCAN's gap is 0.25 eV, and its least direct gap is 0.94 eV."]}, "run_times": {"this_calculation": ["r²SCAN single point, 7 runs (2 atoms): from 4 s (7×7×7 k-mesh, spin-polarised) to 5 s (12×12×12 k-mesh) on 4 vCPUs (Intel Xeon), summing to 33 s.", "r²SCAN relaxation (2 atoms, 9×9×9 k-mesh, 4 steps): 4 s on 4 vCPUs (Intel Xeon).", "PBE0 relaxation (2 atoms, 7×7×7 k-mesh, 5 steps): 8 s on 16 vCPUs (AMD EPYC).", "r²SCAN single point with band energies, 2 runs (2 atoms, 9×9×9 k-mesh): 4 s (bands at 145 k-points) and 4 s (bands at 5 k-points) on 4 vCPUs (Intel Xeon).", "PBE0 single point (2 atoms, 8×8×8 k-mesh): 5 s on 16 vCPUs (Intel Xeon).", "Together these used 6.5 vCPU-minutes."]}}